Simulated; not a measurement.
{"formula": "CuCo3Pd2Se8", "space_group": "R3m", "property": "optical response and colour of a metal", "method": {"name": "r²SCAN", "program": "dft", "known_error": "In our tests on 21 metals, its reflectance near 633 nm missed the measured one by 4 percentage points in the median, but by 19 to 28 in copper, TiN and AuAl₂, and in an earlier test by 38 in VN."}, "notes": ["The spectrum is that of independent particles, without local fields or spin–orbit coupling. The free electrons' damping isn't calculated, but taken as 0.1 eV. The transitions between bands are smeared by 0.1 eV, and their lifetimes, which would smooth peaks and dips, are left out.", "A reflectance is a flat surface's at normal incidence, and the colour is that of its mirror reflection in daylight. They and ε are means over polarisations. The film is free-standing and has that mean ε, and the sunlight is AM1.5G. The sphere is far smaller than the wavelength, and a value for a range is a mean over photon energy.", "The lowest plasmon is taken as the first energy at which ε₁ rises through zero with an ε₂ under 2, or under 5 if that zero is sharp. The strongest peak of energy loss can lie far higher. Over 8 eV ε₁ often grazes zero, so the plasmon can be many eV wide, and another zero could have counted. Its energy hasn't been tested against measurement."], "values": {"unscreened_plasma_energy_of_free_electrons_eV": 2.6, "least_unscreened_plasma_energy_over_polarisations_eV": 2.47, "polarisation_of_plasmon_and_onset": "along c", "lowest_plasmon_eV": 20.22, "interband_onset_eV": null, "reflectance_percent": {"450 nm": 46, "550 nm": 48, "633 nm": 49, "650 nm": 49}, "permittivity_at_633_nm": {"ε1": 3.8, "ε2": 18}, "interband_ε2": {"0.5 eV": 25, "0.75 eV": 29, "1 eV": 18, "1.25 eV": 21, "1.5 eV": 21, "2 eV": 18, "3 eV": 12, "5 eV": 4.3}, "colour_CIELAB": {"L*": 75, "a*": 0, "b*": 2, "C*": 2}, "sunlight_absorbed_by_an_opaque_piece_percent": 50, "daylight_through_a_10_nm_film_percent": 27, "width_of_hyperbolic_range_eV": 0.0, "absorption_of_a_small_sphere_in_water_um2_per_um3": {"400 to 700 nm": 16, "700 to 1350 nm": 5.4}, "mean_interband_ε2_from_800_to_2500_nm": 23}, "structure": {"cell": {"a": 7.071, "c": 18.009}, "sites": [["Cu", "3a", 0, 0, 0], ["Co", "9b", 0.1664, 0.8336, 0.2052], ["Pd", "3a", 0, 0, 0.3716], ["Pd", "3a", 0, 0, 0.7437], ["Se", "3a", 0, 0, 0.1339], ["Se", "3a", 0, 0, 0.6072], ["Se", "9b", 0.1516, 0.8484, 0.4649], ["Se", "9b", 0.1788, 0.8212, 0.9462]], "relaxed_in": "r²SCAN", "starting_structure": "a calculated one from the Alexandria database"}, "ground_state": {"method": "r²SCAN", "program": "dft", "energy_above_hull_meV_per_atom": 16, "magnetic_order": "none"}, "notes_on_the_results": {"notes": ["The free electrons' plasma energy is 2.60 eV (2.5 across c and 2.8 along c). The plasmon is given for light polarised along c, where the crystal conducts best. That polarisation's ε₁ first rises through zero at 0.62 eV, but with an ε₂ of 20 that is too damped to count as a plasmon. The lowest zero that is sharp, or has little loss, is the plasmon at 20.22 eV.", "Up to 8 eV, the mean ε₂ of the transitions between bands has local peaks of 37 at 0.6 eV and 23 at 1.4 eV. For light polarised along c, the ε₂ of the transitions between bands is already over 1 at 0.3 eV, the lowest energy that is looked at, so no onset is given. A clear window, in which it stays under 1 just above the plasmon, is looked for only where the plasmon lies under 5 eV.", "Between 0.5 and 5 eV, a small sphere of it in water absorbs with its most prominent peak at 4.41 eV, where its cross-section for each volume is 85 μm² per μm³ and ε is −1.5 + 4.7i for the polarisation that absorbs most. The sphere's plasmon needs ε₁ near −3.5 and a small ε₂.", "From 0.38 eV to 0.62 eV, ε₁ is negative for one polarisation and positive for another, and that is the widest of several such stretches. But to count as hyperbolic it has to be larger in size than ε₂ in both, and no such range is 0.05 eV wide. Within that stretch it comes nearest at 0.45 eV, where ε is 15 + 28i across c and −20 + 37i along c."]}, "run_times": {"this_property": ["r²SCAN single point with independent-particle optics (14 atoms, 6×6×6 k-mesh, 219 bands, k·p interpolation between the k-points): 3.4 min on 4 vCPUs (AMD EPYC)."]}}